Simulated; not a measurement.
{"material": "amorphous B₅₀Mg₄₀Si₁₀ oxide", "nominal_atomic_percent": {"B": 21.28, "Mg": 17.02, "O": 57.45, "Si": 4.26}, "how_its_cells_were_made": "The learned potential PET-MAD-S 1.6 cooled 6 melts of about 99 atoms (starting temperature 2900 to 3100 K) at 79 to 86 K/ps, with its pressure corrected to DFT's, to 45% of their starting temperature, and then to 300 K in a few ps. VASP, in r²SCAN+rVV10 without spin, then relaxed each glass's atoms and volume at 0 K. Springs kept the hot anions from pairing. So fast a quench leaves more disorder than a real glass has, and the composition may really crystallise or unmix.", "cell": "Number 3 of 6. One cell's values scatter about the glass's.", "atoms_in_the_cell": {"B": 22, "Mg": 17, "O": 58, "Si": 4}, "structure": {"method": "A learned potential's quench, last relaxed in r²SCAN+rVV10 by our DFT code.", "cubic_cell_side_angstrom": 10.44, "positions_angstrom": {"B": [[9.03, 5.14, 5.9], [5.31, 9.19, 7.23], [1.97, 1.54, 5.73], [2.78, 7.33, 3.48], [8.81, 10.05, 0.11], [7.04, 6.66, 5.89], [7.53, 8.19, 3.95], [0.96, 2.91, 2.26], [6.03, 5.79, 10.28], [1.44, 8.42, 7.61], [7.37, 3.23, 9.84], [5.18, 3.52, 0.6], [4.47, 0.26, 1.97], [0.89, 9.19, 3.49], [9.9, 4.89, 2.52], [10.09, 7.49, 8.83], [2.1, 0.8, 3.25], [10.06, 0.86, 5.94], [0.15, 5.93, 0.34], [4.79, 7.49, 9.17], [6.48, 1.41, 3.17], [5.09, 4.4, 3.12]], "Mg": [[8.28, 9.68, 8.17], [2.74, 9.21, 5.64], [8.5, 7.53, 1.12], [4.02, 2.2, 4.11], [1.46, 6.11, 5.71], [3.28, 9.71, 9.63], [5.94, 0.66, 0.0], [4.58, 5.55, 5.15], [0.21, 3.54, 7.31], [6.19, 5.07, 7.68], [7.24, 5.47, 2.46], [0.8, 10.39, 0.74], [0.7, 0.66, 8.44], [8.72, 2.87, 4.25], [8.89, 10.43, 3.21], [9.68, 8.08, 5.89], [6.21, 10.32, 5.37]], "O": [[5.12, 4.78, 10.31], [1.8, 2.18, 3.08], [7.55, 10.05, 10.02], [3.92, 2.76, 0.53], [10.16, 8.9, 4.03], [5.86, 5.35, 3.74], [2.02, 9.62, 7.84], [2.08, 8.53, 3.75], [9.65, 10.39, 6.83], [9.62, 1.18, 4.73], [3.97, 4.04, 3.79], [7.29, 9.52, 3.96], [1.83, 4.52, 6.74], [9.76, 7.0, 10.07], [2.1, 0.96, 9.96], [5.84, 1.55, 4.4], [9.3, 3.8, 5.93], [0.64, 4.16, 2.69], [7.76, 7.66, 5.27], [3.18, 7.07, 2.22], [4.38, 9.96, 0.88], [7.72, 5.49, 6.25], [5.74, 0.85, 2.12], [0.81, 1.66, 6.44], [3.02, 6.61, 4.6], [3.82, 7.36, 10.11], [6.22, 2.67, 10.4], [4.66, 8.58, 8.34], [8.5, 2.84, 0.13], [1.01, 7.55, 8.58], [3.52, 0.58, 2.94], [8.79, 4.5, 3.17], [2.92, 2.99, 8.51], [4.53, 4.38, 6.79], [5.63, 3.82, 1.99], [4.57, 9.46, 6.1], [10.39, 4.67, 10.12], [3.05, 2.34, 5.95], [2.11, 0.53, 4.82], [7.78, 1.69, 3.0], [7.69, 7.41, 2.89], [1.9, 8.82, 0.52], [9.2, 7.94, 7.92], [4.48, 0.89, 9.08], [7.02, 6.15, 0.66], [1.06, 10.38, 2.73], [5.77, 6.71, 6.28], [6.58, 9.67, 7.23], [7.38, 4.01, 8.77], [1.53, 6.18, 0.46], [9.87, 10.28, 9.69], [9.97, 6.08, 5.67], [5.84, 6.62, 9.09], [0.0, 2.46, 8.85], [9.14, 9.62, 1.37], [0.39, 2.36, 1.12], [9.87, 5.98, 1.68], [1.31, 8.02, 6.3]], "Si": [[3.16, 3.64, 7.07], [10.05, 3.12, 10.25], [3.4, 1.93, 9.67], [2.54, 7.38, 0.72]]}}, "density": {"method": "The volume that VASP's r²SCAN+rVV10 gave after the learned potential's quench.", "known_error": "It was 4% from the measured density (root mean square) in 45 oxide glasses and dense films.", "g_per_cm3": 2.47}, "thermal_conductivity": {"method": "Calculated by the harmonic theory of Allen and Feldman, in r²SCAN+rVV10 without spin, by our plane-wave PAW DFT code. That relaxed the cell's atoms again at its volume, to 0.003 eV/Å, and found its force constants by perturbation theory, at 500 eV and Γ. They were interpolated to 4×4×4 wavevectors, with the long-ranged forces of the Born charges. A mode's diffusivity sums its couplings to the others by the heat flux, and we gave that sum's delta function a Gaussian's standard deviation of 1.6 meV, which is four spacings of the lower half of the modes. The modes have Bose–Einstein statistics, and the structure is frozen at every temperature. Anharmonicity, the long free paths of sound waves, any electrons' heat and a film's interfaces are left out.", "known_error": "It usually reads low, and it failed its check on films. For about 55 bulk oxide glasses at room temperature, it gave a median 0.8 of the measured value, and 0.65 to 1.1 for eight in ten. About a quarter of those were measured as diffusivities, which we multiplied by our own heat capacities. For 19 oxide and nitride films the median was 0.8 too, but that range was 0.5 to 1.6, and it predicted the changes between one laboratory's films no better than assuming none. In–Zn and In–Ga–Zn oxides read 0.45 to 0.75, and no oxide of Hf or Zr could be checked. Other temperatures are nearly unchecked, and the cold values can be much lower still, as Si₃N₄'s was at 100 K.", "at_300_k_w_per_m_k": 0.879, "along_x_y_and_z_at_300_k_w_per_m_k": [0.86, 0.856, 0.919], "by_temperature_w_per_m_k": {"100 K": 0.429, "150 K": 0.612, "200 K": 0.734, "250 K": 0.818, "300 K": 0.879, "400 K": 0.959, "500 K": 1.01, "600 K": 1.04}}, "dielectric_response": {"method": "Perturbation theory in r²SCAN+rVV10 by our DFT code, on a shifted 2×2×2 mesh, with the ions' part from the harmonic modes at Γ. One soft mode can dominate that part in a cell.", "known_error": "These weren't themselves checked against measurements. In 356 oxide cells both constants were a median 2% above those of a method in VASP, whose static constant erred by about 25% against measured oxides. That one was 1.6 to 1.8 times too high for five of nine films with much La or Zr, and only 0.4 to 0.6 of the four highest measured constants, those of Nb₂O₅, SrTa₂O₆, LaLuO₃ and a bismuth borate.", "electronic_dielectric_constant": 2.45, "static_dielectric_constant": 6.13, "mean_born_charges_e": {"B": 2.17, "Mg": 2.02, "O": -1.63, "Si": 3.19}}, "run_times": ["r²SCAN+rVV10 relaxation, perturbation theory with a field and Allen–Feldman sums in our DFT code (101 atoms): 359 s on 16 vCPUs (AMD EPYC)."]}